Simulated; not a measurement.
{"formula": "YMnCoGe2", "space_group": "I-4m2", "property": "relaxed structure and formation energy", "method": {"name": "r²SCAN", "program": "dft", "known_error": "On magnetic metals in our tests, it missed measured formation enthalpies by 0.08 eV per atom and volumes by 2% on average. Its competing phases and elements may have used any of our builds. Put on one zero, their energies agreed within 0.13 meV per atom in nine of ten, but about one magnetic run in fifty ended in another state."}, "notes": ["A learned potential took the relaxation's first steps, and DFT finished it. No distortion of lower symmetry was looked for, except any that an order of spins or orbitals brings, so the crystal may be unstable against one.", "The hull is built from a list of measured and predicted phases of these elements, in the same method. Most of those were relaxed by a learned potential and then loosely by DFT, which in a few left the potential's cell as it was.", "In our tests the cohesive energies of 22 transition metals missed by 0.4 eV per atom on average, and a compound carries its elements' errors in proportion.", "Our list of phases has no other structure of this formula, so none was compared.", "r²SCAN puts the magnetic metals Cr, Fe and Co too low in energy beside many of their compounds, so one that has been made can seem unstable, most of all where that element is among its competing phases. In our tests, the formation energies of CoSb, Co₂P, Zr₂Co, HfCo₂, FeGe, FeSi and Cr₃Si lay about 0.1 to 0.2 eV per atom above measured ones, but those of Pt's alloys with Cr or Fe (CrPt₃, FePt, FePt₃ and Fe₃Pt) lay about as far below.", "r²SCAN can give a metal moments that are too large, or that the real one lacks, and can choose the wrong order."], "caution": "Some of these results are doubtful; see the notes after them.", "values": {"formation_energy_eV_per_atom": -0.561, "energy_above_hull_meV_per_atom": 12, "cohesive_energy_eV_per_atom": 4.53, "band_gap_eV": 0.0, "states_at_fermi_level_per_eV_per_atom": 0.12, "unenhanced_sommerfeld_coefficient_mJ_per_K2_per_mol_of_atoms": 0.28, "density_g_per_cm3": 6.89, "volume_Å3_per_atom": 16.78, "magnetic_order": "antiferromagnetic", "kind_of_order_is_decided_in_this_method": true, "net_moment_μB_per_formula_unit": 0.0, "dimensions_of_bonding": 3, "is_polar": false, "nearest_neighbours_Å": {"Co–Ge": 2.42, "Mn–Ge": 2.42, "Y–Ge": 3.09}, "neighbours": {"Y": "8 Ge at 3.09 Å, 4 Mn at 3.30 Å and 4 Co at 3.30 Å", "Mn": "4 Ge at 2.42 Å, 4 Co at 2.82 Å and 4 Y at 3.30 Å", "Co": "4 Ge at 2.42 Å, 4 Mn at 2.82 Å and 4 Y at 3.30 Å", "Ge": "2 Mn at 2.42 Å, 2 Co at 2.42 Å, 1 Ge at 2.53 Å and 4 Y at 3.09 Å"}, "shortest_distances_of_other_pairs_Å": {"Y–Y": 3.99, "Mn–Mn": 3.99, "Co–Co": 3.99}, "lowest_mixture_of_other_formulas": [{"formula": "YCo2Ge2", "space_group": "I4/mmm", "share_of_atoms": 0.5, "formation_energy_eV_per_atom": -0.557, "structure_is_from": "the Materials Project"}, {"formula": "YMn2Ge2", "space_group": "I4/mmm", "share_of_atoms": 0.5, "formation_energy_eV_per_atom": -0.588, "structure_is_from": "the Materials Project"}], "energy_above_that_mixture_meV_per_atom": 12}, "structure": {"cell": {"a": 3.995, "c": 10.511}, "sites": [["Y", "2a", 0, 0, 0], ["Mn", "2c", 0, 0.5, 0.25], ["Co", "2d", 0, 0.5, 0.75], ["Ge", "4e", 0, 0, 0.3799]], "relaxed_in": "r²SCAN", "before_relaxation": {"source": "a calculated one from the Alexandria database", "space_group": "I-4m2", "cell": {"a": 3.975, "c": 10.465}, "sites": [["Y", "2a", 0, 0, 0], ["Mn", "2c", 0, 0.5, 0.25], ["Co", "2d", 0, 0.5, 0.75], ["Ge", "4e", 0, 0, 0.378]]}}, "notes_on_the_results": {"notes": ["The states at the Fermi level are averaged over about 0.1 eV. Its bands overlap so little that this average may be what gives it most of them, so they and the Sommerfeld coefficient are only rough.", "The formation energy is relative to hcp Y (ferromagnetic in r²SCAN, unlike the real metal; the moments lower that metal by about 40 meV per Y atom), antiferromagnetic δ-Mn (lower in r²SCAN than its usual form), ferromagnetic fcc Co (lower in r²SCAN than its usual form) and diamond Ge.", "Any gap is under 0.05 eV, as the valence and conduction bands touch or nearly do."]}, "run_times": {"relaxation_and_ground_state": ["The learned potential PET-OMat, first guess at the structure, which DFT may not use (5 atoms): 8 s on 4 vCPUs (AMD EPYC).", "r²SCAN single point, 9 runs (spin-polarised): from 11 s (5 atoms, 128 k-points) to 42 s (10 atoms, 256 k-points, light settings) on 4 vCPUs (AMD EPYC), summing to 3.7 min.", "r²SCAN single point, 4 runs (spin-polarised): from 20 s (10 atoms, 588 k-points) to 30 s (20 atoms, 128 k-points, light settings) on 16 vCPUs (AMD EPYC), summing to 94 s.", "r²SCAN relaxation (5 atoms, 512 k-points, spin-polarised, 6 steps): 48 s on 4 vCPUs (AMD EPYC).", "r²SCAN relaxation (10 atoms, 256 k-points, spin-polarised, 5 steps): 20 s on 16 vCPUs (AMD EPYC).", "r²SCAN single point with band energies, 3 runs (10 atoms, 588 k-points, spin-polarised): from 23 s (bands at 17 k-points) to 47 s (bands at 414 k-points) on 16 vCPUs (AMD EPYC), summing to 1.7 min.", "Together these used 76 vCPU-minutes."]}}